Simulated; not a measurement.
{"fragment": "RhCl(CO)2", "formula": "RhC2O2Cl", "covered_by": "NH*, 4 in the cell, or 4.0 a nm²", "face": "Rh(111)", "about": "Part of a network of reactions for the thermal atomic layer deposition of Rh on itself. The slab was cut from the crystal at rev-vdW-DF2's lattice (a = 3.811 Å), and is 6.6 Å thick, with its lowest 50% of atoms held. In rev-vdW-DF2's tests of this slab with Cl, CO and an adatom, a finer k-mesh than the energies' moved an energy of adsorption by up to 0.01 eV (0.6%), a wider cell (where the site was the same) by 0.04 eV (2.1%), and more held layers by 0.06 eV (3.0%), where the percentages are of those energies' mean size. The clean slab has no moment in rev-vdW-DF2, but r²SCAN+rVV10 has a magnetic state that is 3 meV an atom lower, which isn't used.", "method": "Plane-wave PAW DFT in our DFT code. rev-vdW-DF2 made the structures and vibrations, from starts that learned potentials proposed, and r²SCAN+rVV10, optB88-vdW and RPBE are single points on those structures. optB88-vdW is close kin to rev-vdW-DF2, so their agreement shows little. RPBE has no dispersion, so it binds large fragments too weakly, to the slab and to each other. A star marks what is adsorbed. Energies are electronic, with no zero-point energy unless they say so. PET-MAD ran with D3 dispersion. The slab is Rh64, with its lowest 32 atoms held, in a cell of 1.01 nm² by 25 Å, with a dipole correction. Its k-mesh is 2×2 shifted for structures and 3×3 shifted for energies, which are extrapolated from a Gaussian smearing of 0.2 eV. Each energy had a search for lower electronic states. rev-vdW-DF2's also tested for a magnet, and the other methods have spin only where it found one. In a bond or a structure the slab's atoms are marked (s) and the layer's (l), and z is from the slab's highest atom under the layer alone. Atoms count as bonded within 1.22 times the sum of their covalent radii plus 0.1 Å, and hollows of different stacking aren't told apart. Wavenumbers are with the slab held still, so by the reduced mass the stretch of a bond to one of its atoms is too low, by up to about half where that atom is much the lighter. The layer is held still too, so the stretch of a heavy atom's bond to one of its light atoms can be several times too low. The layer's copies are spectators, and whatever the equation names is added to them. Every structure has that same count, which stay whole on the slab but are arranged anew, and its energy is taken against the layer alone, as its own search arranged it, which needn't be the lowest way. What is added can squeeze the spectators into the rest of a small cell, which can cost more than on a wide face at this coverage. Only a metal atom that is added, bare or in a complex, may bond to spectators, and not if one of its ligands is their like. Any other bond to one counts as another species, and so as another step. Whether such a layer would form, or last at a process's temperature, isn't tested here.", "the_layer_alone_in_rev-vdW-DF2": {"copies_by_their_bonds": {"N to 3 Rh": 4}}, "known_errors": ["Against 9 binding energies of H, O and small molecules on Ru, Rh and Ir, derived from measurements, the mean absolute error was 0.33 eV (29% of the mean size) in rev-vdW-DF2, 0.49 (43%) in r²SCAN+rVV10, 0.33 (29%) in optB88-vdW and 0.29 (25%) in RPBE. In rev-vdW-DF2, all of them were too strong. RPBE's error is mostly that of NH₃ and two alkanes, which it binds too weakly or not at all. In rev-vdW-DF2, 7 differences between them of over 0.2 eV (0.61 on average) were 25% off, and 100% had the right sign. So rev-vdW-DF2 missed our pass mark (0.2 eV and 25%, with differences under 50% off and 85% right in sign). Trends between faces are barely tested. No measured case had a halogen, a precursor or a large ligand, or was on Mo or a compound.", "In all 26 whole reactions that were checked against tabulated enthalpies (of metal halides, carbonyls and RuO₄), all four methods put the way from the gaseous precursor to the film too far uphill, by a mean 1.6 to 1.9 eV a molecule (47% to 57% of the mean size). Their spread doesn't show this error, and how it's shared among the steps is unknown.", "That check is of clean faces. Among spectators only two values were checked, water's binding among O on Ru and CO's barrier to burning among O on Rh (with 0.44 of a layer, against the measured 0.5), and the mean absolute error was 0.18 eV (20% of the mean size) in rev-vdW-DF2, 0.33 (37%) in r²SCAN+rVV10, 0.18 (21%) in optB88-vdW and 0.27 (30%) in RPBE. These are too few for a pass.", "A lower arrangement may exist. A fragment that is no step's reactant has seldom had such a start.", "Of 161 random states and tops on covered faces, a search twice as long from another seed found one lower by over 0.1 eV for 29 (18%), by 1.12 eV at most, and only a higher one for 25. It found one for 1 of the 2 that had none.", "In 14 random cases with no spin in the narrower cells, VASP's r²SCAN+rVV10 gave the saddles' heights over their two ends within 0.008 eV of this program's on average (1.0% of their mean size), and 0.04 eV at worst."], "search": "The learned potential PET-MAD relaxed 56 starts, and then 32 changes to the lowest. The starts brought the free molecule down onto the layer or into a hole in it, or took its poses from the clean face, so a lower form may lie behind a barrier. Another learned potential relaxed the lowest again. DFT relaxed 5 of the proposed structures.", "reaction": "RhCl(CO)2(g) → RhCl(CO)2*", "its_energy_eV": {"covered": {"rev-vdW-DF2": -3.44, "r²SCAN+rVV10": -3.95, "optB88-vdW": -3.43, "RPBE": -1.71, "range": "2.24 eV, 72% of their mean size (0.52 eV without RPBE)", "signs": "agree"}, "clean": {"rev-vdW-DF2": -3.58, "r²SCAN+rVV10": -4.14, "optB88-vdW": -3.53, "RPBE": -1.92}}, "rise_from_the_clean_face_eV": {"rev-vdW-DF2": 0.13, "r²SCAN+rVV10": 0.18, "optB88-vdW": 0.1, "RPBE": 0.21, "range": "0.11 eV, 71% of their mean size (0.08 eV without RPBE)", "signs": "agree"}, "entrance": "PET-MAD pressed the molecule through the layer onto the slab and lifted it off in several ways, and DFT relaxed only the highest point of the lowest one or two, with the height of its centre held and springs that keep its bonds from stretching far, which can raise it. A point whose layer then moved by over 0.8 Å is passed over, so the easiest way in may be lower. It lay 3.4 Å from the slab, and at -0.46 eV against the free molecule in rev-vdW-DF2. So no clear barrier over the gas was seen, but the potential may hide one further in.", "in_rev-vdW-DF2": {"bonded": "Rh to 3 Rh; C to 1 Rh (×2); Cl to 1 Rh", "bonded_on_the_clean_face": "Rh to 3 Rh; C to 1 Rh (×2); Cl to 2 Rh", "bonds_to_the_slab_Å": {"Rh1–Rh(s)": [2.55, 2.69, 2.72], "C2–Rh(s)": [1.95], "C4–Rh(s)": [1.98], "Cl6–Rh(s)": [2.48]}, "own_bonds_Å": {"Rh1–C2": 2.0, "C2–O3": 1.18, "Rh1–C4": 1.99, "C4–O5": 1.19, "Rh1–Cl6": 2.44}, "bader_charge_e": -0.67, "bader_charges_e": {"Rh1": 0.35, "C2": 0.85, "O3": -1.1, "C4": 0.8, "O5": -1.1, "Cl6": -0.47}, "work_function_eV": {"the_layer_alone": 4.18, "with_it": 4.87}, "wavenumbers_cm-1": "50 67 75 94 107 150 164 209 214 236 380 391 401 418 449 496 1767 1789", "to_the_nearest_spectators_Å": ["C4–N(l) 3.29", "Cl6–N(l) 3.75", "Cl6–N(l) 3.91"], "structure_Å": "Rh1 0.00 0.00 2.07; C2 -0.73 -1.86 1.91; O3 -1.11 -2.53 2.80; C4 -1.77 0.90 2.09; O5 -2.47 1.24 2.99; Cl6 2.22 -0.97 2.41; Rh(s) -1.70 0.82 0.11; Rh(s) -0.38 -1.67 0.00; Rh(s) 0.96 0.73 -0.17; Rh(s) 2.34 -1.51 -0.01; N(l) -4.42 -0.80 1.14; N(l) 3.72 2.26 1.24; N(l) 2.30 -4.68 1.20"}, "run_times": ["a search for a fragment's layers with the learned potential PET-MAD (104 atoms): 1,187 s on 16 vCPUs (AMD EPYC).", "anneals by molecular dynamics, and relaxations with a learned potential, and not DFT (72 atoms): 93 s on one shared H100.", "relaxations with a learned potential, and not DFT, 2 runs (72 to 78 atoms): 1 to 2 s each on one shared H100.", "rev-vdW-DF2 relaxation of a slab in our DFT code, 9 runs (72 to 78 atoms): 35 to 235 s each on 16 vCPUs (AMD EPYC, Intel Xeon).", "rev-vdW-DF2 single point on a slab in our DFT code, with a search for lower electronic states, 7 runs (72 to 78 atoms): 44 to 1,218 s each on 16 vCPUs (AMD EPYC, Intel Xeon).", "a search for a fragment's poses with the learned potential PET-MAD (70 atoms): 605 s on 16 vCPUs (AMD EPYC).", "a search for a fragment's poses among spectators with the learned potential PET-MAD (78 atoms): 677 s on 16 vCPUs (Intel Xeon).", "r²SCAN+rVV10 single point on a slab in our DFT code, with a search for lower electronic states, 4 runs (72 to 78 atoms): 166 to 300 s each on 16 vCPUs (AMD EPYC).", "optB88-vdW single point on a slab in our DFT code, with a search for lower electronic states, 4 runs (72 to 78 atoms): 82 to 288 s each on 16 vCPUs (AMD EPYC, Intel Xeon).", "RPBE single point on a slab in our DFT code, with a search for lower electronic states, 4 runs (72 to 78 atoms): 46 to 92 s each on 16 vCPUs (AMD EPYC, Intel Xeon).", "rev-vdW-DF2 force constants of an adsorbate by finite differences in our DFT code (78 atoms): 530 s on 16 vCPUs (AMD EPYC).", "rev-vdW-DF2 relaxation with a molecule's height held in our DFT code, with the learned potential PET-MAD choosing the steps, 2 runs (78 atoms): 175 to 215 s each on 16 vCPUs (AMD EPYC)."]}